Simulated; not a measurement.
{"formula": "Pd3Cu2Ag", "space_group": "P4/mmm", "property": "phonon-limited electrical resistivity", "method": {"name": "Harmonic phonons and their coupling to the electrons by linear response in r²SCAN, without spin–orbit coupling, and then the Boltzmann equation, whose result our own script scales to the converged plasma energy", "program": "dft", "known_error": "In our tests it gave 0.35 to 1.6 times the measured resistivities of 37 compounds, and typically 0.85 times."}, "notes": ["Cu and Ag are ordered here on sites with like surroundings, over which a real sample may mix them at random. The resistivity is the ordered model's. Scattering by disorder is left out, and can far outweigh the phonons', so the disordered alloy's may be many times higher.", "The mesh of phonons stands for a supercell 11 Å wide. The electrons' smearing of 0.4 eV, with which the phonons were calculated, can hide a weak charge-density wave. For the sums over the Fermi surface, the phonons and their coupling were interpolated onto a much denser mesh.", "The resistivity that is given without an axis is the inverse of the conductivity's mean over directions, the mean free path is a mean too, and the plasma energy a root mean square.", "In our tests on 20 superconductors, λ in r²SCAN was typically 1.5 times the value inferred from experiment."], "caution": "Some of these results are doubtful; see the notes after them.", "structure": {"cell": {"a": 2.807, "c": 10.788}, "sites": [["Pd", "1a", 0, 0, 0], ["Pd", "2g", 0, 0, 0.3113], ["Cu", "2h", 0.5, 0.5, 0.1561], ["Ag", "1d", 0.5, 0.5, 0.5]], "relaxed_in": "r²SCAN", "starting_structure": "a calculated one from the Alexandria database"}, "values": {"resistivity_300K_microohm_cm": 3.9, "resistivity_by_axis_300K_microohm_cm": {"a": 3.6, "c": 4.8}, "resistivity_rise_300K_percent_per_K": 0.35, "resistivity_77K_microohm_cm": 0.73, "resistivity_of_8nm_wire_along_best_of_three_axes_300K_microohm_cm": 17, "current_weighted_mean_free_path_300K_nm": 32, "drude_lifetime_300K_fs": 33, "electronic_thermal_conductivity_by_wiedemann_franz_300K_W_per_m_K": 190, "plasma_energy_eV": 6.1, "plasma_energy_by_axis_eV": {"a": 6.4, "c": 5.5}, "root_mean_square_fermi_speed_1e6_m_per_s": 0.67, "states_of_both_spins_at_fermi_level_per_eV_per_atom": 0.46, "electron_phonon_coupling_lambda": 0.17, "transport_electron_phonon_coupling": 0.14, "phonon_energy_below_which_half_of_the_transport_coupling_lies_meV": 13, "phonon_energy_below_which_half_of_the_resistivity_at_77K_lies_meV": 10}, "ground_state": {"method": "r²SCAN", "program": "dft", "energy_above_hull_meV_per_atom": 14, "magnetic_order": "none"}, "notes_on_the_results": {"notes": ["The values aren't for the structure given, but for the one to which it relaxes again in r²SCAN, where its volume is 0.1% larger and its cell's proportions change by 4%.", "In μΩ cm, the resistivity is 1207 times the transport coupling, λ_tr, over the square of the plasma energy in eV, times 0.97 for how fully 300 K excites the phonons, and times 0.89 for the rest: the current favours the states that scatter least, and the bands change within kT of the Fermi level. The rise with temperature and the value at 77 K are by Ziman's formula, which at 77 K lay 10 to 80% above the full Boltzmann equation in our tests.", "The wire is a square one along a, the best of three directions at right angles, whose walls scatter every electron diffusely. Wires in other directions may differ: in our two tests on cubic metals, they gave up to 7% more in NiAl, and about twice as much in ReO₃.", "The mean free path isn't scaled to the converged plasma energy, and its convergence with the mesh for the Fermi surface wasn't checked. With an eighth of the points on the mesh for the Fermi surface, the resistivity comes out within 1%, and the wire's differs by under 1%. The full mesh's density of states is within 3% of the converged one. The phonons' own mesh wasn't refined. At q = (0, 0, 0.5), q = (0.5, 0, 0.5) and q = (0.5, 0.5, 0.5) in the reciprocal axes of the cell that is given, where a distortion would double the primitive cell, the phonons are merely interpolated, so an instability there could be missed."]}, "run_times": {"this_property": ["r²SCAN single point, 2 runs (6 atoms): 7 s (128 k-points) and 13 s (972 k-points) on 4 vCPUs (Intel Xeon).", "r²SCAN relaxation (6 atoms, 484 k-points, 7 steps): 16 s on 4 vCPUs (Intel Xeon).", "r²SCAN DFPT electron–phonon coupling with its ground state, Boltzmann resistivity and Eliashberg equations (6 atoms, 432 k-points, 16-point q-mesh, 8,192-point fine k- and q-mesh): 20 min on 60 vCPUs (Intel Xeon).", "Together these used 20 vCPU-hours."]}}